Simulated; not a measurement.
{"formula": "HgHfGeO5", "space_group": "C2/c", "property": "orbital make-up of the electronic states", "method": {"name": "r²SCAN, with Löwdin's projections of the states", "program": "our DFT code", "known_error": "In our tests on 61 crystals, our DFT code and VASP agreed within 0.05 eV on a centre and 1 point on a share nine times in ten, but another choice of orbitals often changes a share by 10 to 60% of itself, and typically moves a centre by 0.1 eV, or by 0.3 for an early metal's d and 0.7 for a metal's p."}, "notes": ["Our DFT code projects the states on free atoms' orbitals, made orthogonal by Löwdin's method, and our own script averages over energy, so counts and shares are approximate.", "A shell's centre is the mean energy of the middle 80% of its filled states, over all its element's atoms, and its marks are the means around their 10% and 90% points. Its count includes its share of the bonds, so a formally empty shell has one too.", "What a shell has below the lowest energy that is counted, as in the 2s bands of N, O and F, is left out, so its count can be short.", "Energies are from the valence-band top, and states are counted down to −12 eV, or −17 for Hg 5d and Ge 4s. A shell may have gaps between its marks, so its centre is a mean and needn't be a level. Weight in a distant band can pull a mark far out, and the centre too.", "The shares of the highest filled and the lowest empty state are means over any states that are degenerate with them. Those within 0.3 eV can differ, since a flatter band nearby can outweigh that state.", "These states are calculated without spin–orbit coupling, which would split Hf 5d and Hg 5d.", "The remaining notes are on the crystal's structure and ground state.", "The gap in r²SCAN is typically 20 to 30% too narrow, by our tests."], "caution": "Some of these results are doubtful; see the notes after them.", "values": {"filled_shells": {"Hg 5d": {"electrons_per_atom": 9.9, "centre_eV": -4.75, "lower_mark_eV": -5.6, "upper_mark_eV": -2.4}, "Hf 5d": {"electrons_per_atom": 1.7, "centre_eV": -3.23, "lower_mark_eV": -5.7, "upper_mark_eV": -1.3}, "Ge 4s": {"electrons_per_atom": 0.5, "centre_eV": -6.98, "lower_mark_eV": -7.3, "upper_mark_eV": -5.5}, "Ge 4p": {"electrons_per_atom": 1.0, "centre_eV": -3.89, "lower_mark_eV": -5.4, "upper_mark_eV": -1.8}, "O 2p": {"electrons_per_atom": 5.0, "centre_eV": -2.24, "lower_mark_eV": -5.3, "upper_mark_eV": -0.5}}, "shares_within_0.3_eV_of_the_valence_band_top_percent": {"O 2p": 86, "Hg 5d": 10, "Hf 5d": 1, "the rest": 2}, "shares_within_0.3_eV_of_the_conduction_band_bottom_percent": {"O 2p": 18, "Hf 5d": 6, "Hg 5d": 4, "Ge 4s": 2, "the rest": 70}, "shares_of_the_highest_filled_state_percent": {"O 2p": 89, "Hg 5d": 9, "Hf 5d": 1, "the rest": 1}, "shares_of_the_lowest_empty_state_percent": {"O 2p": 15, "Hf 5d": 6, "Hg 5d": 5, "Ge 4s": 2, "the rest": 72}}, "structure": {"cell": {"a": 7.437, "b": 8.835, "c": 7.809, "beta": 117.03}, "sites": [["Hg", "4e", 0, 0.3201, 0.25], ["Hf", "4a", 0, 0, 0], ["Ge", "4e", 0, 0.6674, 0.25], ["O", "4e", 0, 0.0812, 0.25], ["O", "8f", 0.0623, 0.2193, 0.603], ["O", "8f", 0.1886, 0.4646, 0.8852]], "relaxed_in": "r²SCAN", "starting_structure": "a calculated one from the Alexandria database"}, "ground_state": {"method": "r²SCAN", "program": "our DFT code", "energy_above_hull_meV_per_atom": 48, "magnetic_order": "none"}, "notes_on_the_results": {"notes": ["The rest of the states lies in shells that aren't named, such as most elements' outer s, or in no orbital, as between the atoms. At the conduction-band bottom it is so large that the named shells are a poor description. Most metals' empty p shells aren't projected on, so their neighbours' counts and shares take in part of that weight."]}, "run_times": {"this_property": ["Our DFT code, r²SCAN single point with density of states (16 atoms, 100 k-points, 968-point k-mesh for the density of states): 50 s on 16 vCPUs (Intel Xeon)."]}}